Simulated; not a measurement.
{"formula": "Ca2RuIr3Si4", "space_group": "P-4m2", "property": "Bader charges", "method": {"name": "r²SCAN, with Bader's analysis of the density", "program": "our DFT code", "known_error": "In our tests on over 100 crystals, our DFT code's and VASP's mean charges of an element differed by 0.01 e in the median, and by about 0.3 e at most, in perchlorates, where our DFT code's match a calculation with all the electrons."}, "notes": ["Sites are numbered by element in the order of the structure's list, and are given only where an element's atoms differ by 0.05 e or more.", "A Bader charge is not an oxidation state: in a salt it's usually smaller, and in an alloy it also counts how the atoms share the space.", "Our own script averages the atoms' charges, and gives any maximum of the density on a bond between two like atoms of a non-metal or metalloid to those atoms.", "Electrons between the atoms, as in an electride, count as an atom's unless the density has a maximum there.", "The values leave out spin–orbit coupling."], "values": {"mean_charges_e": {"Ca": 1.43, "Ru": -0.91, "Ir": -2.07, "Si": 1.06}, "charges_of_unlike_sites_e": {"Ir1": -1.76, "Ir2": -2.23, "Si1": 1.19, "Si2": 1.2, "Si3": 0.93}, "mean_basin_volumes_Å3": {"Ca": 12.5, "Ru": 19.7, "Ir": 25.8, "Si": 11.4}}, "structure": {"cell": {"a": 4.159, "c": 9.691}, "sites": [["Ca", "2g", 0, 0.5, 0.2463], ["Ru", "1a", 0, 0, 0], ["Ir", "1b", 0.5, 0.5, 0], ["Ir", "2g", 0, 0.5, 0.6268], ["Si", "1c", 0.5, 0.5, 0.5], ["Si", "1d", 0, 0, 0.5], ["Si", "2g", 0, 0.5, 0.879]], "relaxed_in": "r²SCAN", "starting_structure": "a calculated one from the Alexandria database"}, "ground_state": {"method": "r²SCAN", "program": "our DFT code", "energy_above_hull_meV_per_atom": 56, "magnetic_order": "none"}, "run_times": {"this_property": ["Our DFT code, r²SCAN single point with Bader charges (10 atoms, 576 k-points): 62 s on 4 vCPUs (AMD EPYC)."]}}